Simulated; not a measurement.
{"formula": "LaPtSn", "space_group": "P-62m", "property": "phonon-limited electrical resistivity", "method": {"name": "Harmonic phonons and their coupling to the electrons by linear response in r²SCAN, without spin–orbit coupling, and then the Boltzmann equation, whose result our own script scales to the converged plasma energy", "program": "dft", "known_error": "In our tests it gave 0.35 to 1.6 times the measured resistivities of 37 compounds, and typically 0.85 times."}, "notes": ["The mesh of phonons stands for a supercell 13 Å wide. The electrons' smearing of 0.4 eV, with which the phonons were calculated, can hide a weak charge-density wave. For the sums over the Fermi surface, the phonons and their coupling were interpolated onto a much denser mesh.", "The resistivity that is given without an axis is the inverse of the conductivity's mean over directions, the mean free path is a mean too, and the plasma energy a root mean square.", "Spin–orbit coupling is left out, which may matter with Pt.", "In our tests on 20 superconductors, λ in r²SCAN was typically 1.5 times the value inferred from experiment."], "caution": "Some of these results are doubtful; see the notes after them.", "structure": {"cell": {"a": 7.691, "c": 4.203}, "sites": [["La", "3f", 0.4144, 0, 0], ["Pt", "1a", 0, 0, 0], ["Pt", "2d", "1/3", "2/3", 0.5], ["Sn", "3g", 0.7522, 0, 0.5]], "relaxed_in": "r²SCAN", "starting_structure": "a calculated one from the Materials Project"}, "values": {"resistivity_300K_microohm_cm": 56, "resistivity_by_axis_300K_microohm_cm": {"a": 78, "c": 36}, "resistivity_rise_300K_percent_per_K": 0.34, "resistivity_77K_microohm_cm": 12, "resistivity_of_8nm_wire_along_best_of_three_axes_300K_microohm_cm": 46, "current_weighted_mean_free_path_300K_nm": 10, "drude_lifetime_300K_fs": 21, "electronic_thermal_conductivity_by_wiedemann_franz_300K_W_per_m_K": 13, "plasma_energy_eV": 2.1, "plasma_energy_by_axis_eV": {"a": 1.6, "c": 2.8}, "root_mean_square_fermi_speed_1e6_m_per_s": 0.39, "states_of_both_spins_at_fermi_level_per_eV_per_atom": 0.25, "electron_phonon_coupling_lambda": 0.18, "transport_electron_phonon_coupling": 0.2, "phonon_energy_below_which_half_of_the_transport_coupling_lies_meV": 9.2, "phonon_energy_below_which_half_of_the_resistivity_at_77K_lies_meV": 9.0}, "ground_state": {"method": "r²SCAN", "program": "dft", "energy_above_hull_meV_per_atom": 0, "magnetic_order": "none"}, "notes_on_the_results": {"notes": ["The density of states is averaged over much less than 0.1 eV, and a mean over that range differs from it.", "In μΩ cm, the resistivity is 1207 times the transport coupling, λ_tr, over the square of the plasma energy in eV, times 0.99 for how fully 300 K excites the phonons, and times 0.98 for the rest: the current favours the states that scatter least, and the bands change within kT of the Fermi level. The rise with temperature and the value at 77 K are by Ziman's formula, which at 77 K lay 10 to 80% above the full Boltzmann equation in our tests.", "The wire is a square one along c, the best of three directions at right angles, whose walls scatter every electron diffusely. Wires in other directions may differ: in our two tests on cubic metals, they gave up to 7% more in NiAl, and about twice as much in ReO₃.", "The mean free path isn't scaled to the converged plasma energy, and its convergence with the mesh for the Fermi surface wasn't checked. With an eighth of the points on the mesh for the Fermi surface, the resistivity comes out within 1%, and the wire's differs by 10%. The full mesh's density of states is within 3% of the converged one. The phonons' own mesh wasn't refined. At q = (0, 0, 0.5) and q = (0.5, 0, 0.5) in the reciprocal axes of the cell that is given, where a distortion would double the primitive cell, the phonons are merely interpolated, so an instability there could be missed."]}, "run_times": {"this_property": ["r²SCAN single point, 2 runs (9 atoms): 8 s (54 k-points) and 36 s (588 k-points) on 4 vCPUs (AMD EPYC).", "r²SCAN relaxation (9 atoms, 225 k-points, 2 steps): 22 s on 4 vCPUs (AMD EPYC).", "r²SCAN DFPT electron–phonon coupling with its ground state, Boltzmann resistivity and Eliashberg equations (9 atoms, 324 k-points, 12-point q-mesh, 6,144-point fine k- and q-mesh): 2.0 h on 60 vCPUs (Intel Xeon).", "Together these used 117 vCPU-hours."]}}